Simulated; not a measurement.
{"formula": "Mg5NbIr6", "space_group": "Immm", "property": "electric field gradients and quadrupole couplings", "method": {"name": "r²SCAN", "program": "dft", "known_error": "These runs use's own PAW data, which differ from the ground state's."}, "notes": ["The gradients are for atoms at rest. Vzz is the tensor's principal value of largest size. A coupling is the size of eQVzz/h, for the isotope's tabulated quadrupole moment Q (Stone, IAEA, INDC(NDS)-0833, 2021). A site's number counts its element's sites in the structure's order.", "Spin–orbit coupling is left out, which can move the gradients at and beside Ir. In our tests it moved some heavy elements' by next to nothing, and Bi's in Bi₂Se₃ by over half."], "caution": "Some of these results are doubtful; see the notes after them.", "structure": {"cell": {"a": 4.385, "b": 6.235, "c": 13.116}, "sites": [["Mg", "2a", 0, 0, 0], ["Mg", "4i", 0, 0, 0.3305], ["Mg", "4j", 0.5, 0, 0.1672], ["Nb", "2d", 0.5, 0, 0.5], ["Ir", "4h", 0, 0.2472, 0.5], ["Ir", "8l", 0, 0.2521, 0.1644]], "relaxed_in": "r²SCAN", "starting_structure": "a calculated one from the Alexandria database"}, "values": {"sites": {"Mg1": {"Vzz_1e21_V_per_m2": 0.51, "asymmetry": 0.75, "isotope": "25Mg", "quadrupole_coupling_size_MHz": 2.46, "highest_NQR_line_MHz": 0.678}, "Mg2": {"Vzz_1e21_V_per_m2": -0.24, "asymmetry": 0.59, "isotope": "25Mg", "quadrupole_coupling_size_MHz": 1.17, "highest_NQR_line_MHz": 0.333}, "Mg3": {"Vzz_1e21_V_per_m2": 0.06, "asymmetry": 0.47, "isotope": "25Mg", "quadrupole_coupling_size_MHz": 0.311, "highest_NQR_line_MHz": 0.09}, "Nb": {"Vzz_1e21_V_per_m2": 0.81, "asymmetry": 0.53, "isotope": "93Nb", "quadrupole_coupling_size_MHz": 6.28, "highest_NQR_line_MHz": 1.02}, "Ir1": {"Vzz_1e21_V_per_m2": -5.11, "asymmetry": 0.91, "Vzz_axis": "along c", "isotope": "191Ir", "quadrupole_coupling_size_MHz": 101, "highest_NQR_line_MHz": 56.9}, "Ir2": {"Vzz_1e21_V_per_m2": 6.65, "asymmetry": 0.53, "Vzz_axis": "at 16° to its shortest bond (to Nb)", "isotope": "191Ir", "quadrupole_coupling_size_MHz": 131, "highest_NQR_line_MHz": 68.7}}}, "ground_state": {"method": "r²SCAN", "program": "dft", "energy_above_hull_meV_per_atom": 20, "magnetic_order": "none"}, "notes_on_the_results": {"notes": ["By Löwdin's projections in the DFT code, Ir1's d orbitals hold 8.35 electrons, and dxy + dx²−y² − (dxz + dyz)/2 − dz² is −0.15, with z along the axis of Vzz; Ir2's d orbitals hold 8.45 electrons, and dxy + dx²−y² − (dxz + dyz)/2 − dz² is +0.15, with z along the axis of Vzz. These counts move charge from anions to cations, so they compare only between sites with like neighbours, and to about 0.03 electron. A positive imbalance makes Vzz more positive, but uneven p orbitals, which aren't counted, often outweigh it.", "The gradient at Ir1 and Ir2 is less sure than the known error says.", "At Mg1, Mg2, Mg3 and Nb, a coarser mesh of k-points may change the gradient by up to a quarter, or by 0.04 × 10²¹ V/m² where it is small.", "Where the asymmetry is near 1, Vzz's sign and axis say little."]}, "run_times": {"this_property": ["r²SCAN single point with electric field gradients (12 atoms, 1,080 k-points): 2.0 min on 4 vCPUs (Intel Xeon).", "r²SCAN single point with electric field gradients on a coarser k-mesh as a check (12 atoms, 480 k-points): 35 s on 4 vCPUs (Intel Xeon).", "r²SCAN single point (12 atoms, 480 k-points): 94 s on 4 vCPUs (Intel Xeon).", "Together these used 17 vCPU-minutes."]}}